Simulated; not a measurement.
{"formula": "BeCdSi2P4", "space_group": "I-4", "property": "surface energy and band edges", "of": {"face": "(0 0 1)", "terminations": ["half a plane of P, with CdSi at 1.42 Å beneath it as cut", "half a plane of P, with BeSi at 1.20 Å beneath it as cut"]}, "method": {"name": "r²SCAN on a slab, with HSE06 for the band edges that are marked so", "program": "dft", "known_error": "In our tests on ten faces, ionisation energies were on average 0.4 eV off in HSE06 and 0.8 in r²SCAN, and up to 1.1 and 1.7 too low (MgO), and seven faces' affinities 0.3 and 0.4 eV off on average, and up to 0.9 and 1.2; the surface energy is untested."}, "notes": ["The band edges are the crystal's own, and leave out the face's states in the gap, which either side may hold.", "The cut leaves half of one plane on each side, and a face that ends in a whole plane can have very different values.", "The cut breaks 6.9 Si–P (2.25 to 2.28 Å), 3.5 Be–P (2.23 Å) and 3.5 Cd–P (2.50 Å) bonds per nm², for the two new faces together.", "The slab's two sides differ, so its energy and stress are their means, and any pair of numbers is in the order of the terminations.", "The slab is bare and stoichiometric. A learned potential (PET-OMat) chose its cut and starting positions, from which r²SCAN relaxed it, with its middle held. A reconstruction may have been missed.", "The remaining notes are on the crystal's structure and ground state.", "The gap in r²SCAN is typically 20 to 30% too narrow, by our tests."], "caution": "Some of these results are doubtful; see the notes after them.", "structure": {"cell": {"a": 5.376, "c": 10.466}, "sites": [["Be", "2a", 0, 0, 0], ["Cd", "2c", 0, 0.5, 0.25], ["Si", "2b", 0, 0, 0.5], ["Si", "2d", 0, 0.5, 0.75], ["P", "8g", 0.2257, 0.2668, 0.8856]], "relaxed_in": "r²SCAN", "starting_structure": "a calculated one from the Open Quantum Materials Database", "slab": {"atoms": 64, "thickness_A": 20.9, "surface_cell": {"a": 5.38, "b": 10.75, "gamma": 90.0}}}, "values": {"mean_surface_energy_J_per_m2": 1.21, "ionisation_energy_eV": [5.84, 6.11], "electron_affinity_eV": [4.22, 4.48], "ionisation_energy_hse06_eV": [6.11, 6.38], "electron_affinity_hse06_eV": [4.06, 4.33], "filled_surface_states_above_valence_top_eV": 0.42, "empty_surface_states_below_conduction_bottom_eV": 0.8, "mean_tensile_surface_stress_averaged_over_directions_N_per_m": 1.4, "outer_atoms_move_out_from_slab_middle_A": [{"P": {"least": 0.03, "greatest": 0.14}}, {"P": -0.04}]}, "ground_state": {"method": "r²SCAN", "program": "dft", "energy_above_hull_meV_per_atom": 48, "magnetic_order": "none"}, "notes_on_the_results": {"notes": ["Relaxing forms new P–P bonds of 2.26 Å.", "The slab has a gap of at most 0.5 eV, because its faces have states of their own or charge passes between them. Moments or a larger reconstruction could widen the gap and lower the energy.", "The face's states suggest that broken Si–P bonds are left dangling, and a face that rebonds can have a far lower energy and other band edges.", "Another cut of this face gives 1.19 J/m², as the mean of its two sides.", "Another cut of this face, which the learned potential puts about as low or lower, wasn't calculated to the end or failed a check."]}, "run_times": {"this_property": ["The learned potential PET-OMat, first guess at the structure, which DFT may not use (8 atoms): 11 s on 4 vCPUs (AMD EPYC).", "The learned potential PET-OMat, screening and relaxations of candidate slabs, 4 runs (at most 128 atoms): from 57 s (1 face) to 5.5 min (13 faces) on 16 vCPUs (AMD EPYC), summing to 8.5 min.", "r²SCAN relaxation in a fixed cell, 2 runs (cell with vacuum): 39 s (24 atoms, 9 k-points, 5 steps) and 55 s (32 atoms, 6 k-points, 6 steps) on 4 vCPUs (Intel Xeon).", "r²SCAN single point, 4 runs: from 10 s (8 atoms, 72 k-points) to 46 s (24 atoms, 16 k-points, cell with vacuum) on 4 vCPUs (Intel Xeon), summing to 1.8 min.", "r²SCAN relaxation in a fixed cell, 6 runs (cell with vacuum): from 13 s (48 atoms, 6 k-points, 6 steps) to 2.4 min (64 atoms, 15 k-points, 7 steps) on 16 vCPUs, summing to 5.7 min.", "r²SCAN single point, 24 runs: from 7 s (48 atoms, 6 k-points, cell with vacuum) to 5.2 min (80 atoms, 54 k-points, cell with vacuum) on 16 vCPUs, summing to 19 min.", "r²SCAN single point, 4 runs: from 15 s (8 atoms, 96 k-points) to 41 s (32 atoms, 6 k-points, cell with vacuum) on 4 vCPUs (Intel Xeon), summing to 87 s.", "r²SCAN single point with band energies, 4 runs (cell with vacuum): from 24 s (40 atoms, 16 k-points, bands at 20 k-points) to 2.9 min (64 atoms, 18 k-points, bands at 22 k-points) on 16 vCPUs, summing to 5.9 min.", "r²SCAN single point with band energies, 2 runs (8 atoms, bands at 1 k-point): 6 s (4×4×4 k-mesh) and 7 s (75 k-points) on 4 vCPUs (Intel Xeon).", "HSE06 single point with band energies (8 atoms, 75 k-points, bands at 3 k-points): 10 s on 16 vCPUs (Intel Xeon).", "HSE06 single point, 4 runs (cell with vacuum): from 29 s (24 atoms, 4 k-points) to 2.2 min (48 atoms, 6 k-points) on 16 vCPUs, summing to 4.8 min.", "Together these used 12 vCPU-hours.", "These runs were for 7 cuts of its faces together."]}}